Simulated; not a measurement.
{"what": "The passage of one Ta atom through monolayer h-BN with a divacancy.", "series": ["Metals through monolayer h-BN with a divacancy (the metal changes)", "Ta through openings in monolayer h-BN (the opening changes)", "Ta through sheets with a divacancy (the sheet changes)"], "method": "Plane-wave PAW DFT in our DFT code, with a smooth cutoff about 510 eV, Gaussian smearing of 0.01 eV, a dipole correction and a search for lower electronic states at each minimum and top. Structures, and every value that names no other method, are from r²SCAN+rVV10 on Γ alone, at its own lattice constant. The values of HSE06+rVV10, rev-vdW-DF2, RPBE are single points at those structures, and not their own minima or saddles. HSE06's rVV10 has our DFT code's own fitted damping. RPBE has no dispersion. The periodic cell is neutral, with one guest, and the sheet free-standing, with no substrate, metal film or field. Energies are static, with no zero-point or thermal terms, and with collinear spin and no spin–orbit coupling.", "search": "The learned potential PET-MAD-S 1.6 proposed the structures: it dropped the atom on up to ten spots of each face (or of one, where they're alike) and put it at 16 random places in the sheet, all within 2.5 Å of the defect's middle, and relaxed 15 ways through, of which 1 had its minima relaxed in DFT. The minima and tops given here were then relaxed in r²SCAN+rVV10, with every atom free and the cell fixed, the tops by a climbing elastic band. The atom was also dropped into the widest channel in r²SCAN+rVV10 itself. The path is the lowest over all those hops, which may be joined through copies by symmetry. Hops that looked far lower than the highest weren't climbed. No path was tried on which the atom stays behind in place of one of the sheet's, so a lower route may exist.", "lab_check": "The barriers are unchecked, as we found no measured one for a metal's passage through a known opening. Against related measurements, mostly on supported sheets or bulk crystals, r²SCAN+rVV10 missed two of our marks. Taking a top under the free atom's energy plus 0.3 eV as passable, it gave 4 of 5 reported outcomes (3 of them inferred with DFT's help), but not the only one that was blocked, Au at bilayer silica. For K on graphene it gave a binding 46% (0.46 eV) stronger, and a height just over 7% lower, than those on graphite, against marks of 25% and 7%. It met our marks on 6 bond lengths in graphene's holes (1.2% off on average; 4 are EXAFS fits of N-doped carbon powders) and on adatoms' sites and magnetism (5 of 6 right, but not Co's site).", "known_errors": "The search can miss a lower path or minimum. A second one, with other random starts and twice the effort, moved 5 of 58 random cases' barriers by over 0.1 eV: one down by 0.4 eV (53%), and four up by 8 to 14%. Another learned potential led DFT to a barrier over 0.1 eV lower in 2 of 27 (by 4 to 5%), and to such a deeper minimum in 1 of 28 (by 7% of its binding). Cells about twice as large moved 10 barriers by 0.05 eV on average (1.5% of their mean, but 45% of the smallest), and their binding energies by up to 7%, though the cases that depend most on the k-mesh weren't among them. In 4 cases VASP, on the same structures, differed by up to 0.02 eV in the barrier (at most 8%) and up to 0.13 eV in the binding energy (29% of that one).", "definitions": "A minimum counts if the guest has pulled none of the sheet's atoms from its place and lies within 3.3 Å of the defect's axis, or else only where no other was found. A landing is the lowest such one that an atom dropped from that side relaxed into, which can lie within the sheet, or at which the proposed paths stopped at over 0.5 Å from the middle on that side, if the way from there has the same top. A barrier is the path's top over that landing, so it leaves out the energy to get away again afterwards. The binding energy is the free atom's and the empty sheet's, less that of the deepest minimum that counts, which needn't lie on the path. A height is over the sheet's middle plane, as that lies about the atom. The solid metal is bcc Ta.", "empty_sheet": {"cell": "B35N35", "unstrained_lattice_constant_A": 2.499, "faces_are_alike": true, "widest_straight_channel_radius_to_the_nuclei_A": 1.9, "buckling_A": 0.02, "cell_moment_muB": {"r²SCAN+rVV10": 0.0, "HSE06+rVV10": 0.0, "rev-vdW-DF2": 0.0, "RPBE": 0.0}, "highest_filled_and_lowest_empty_level_from_the_upper_vacuum_eV": {"r²SCAN+rVV10": [-6.04, -4.43], "HSE06+rVV10": [-6.59, -4.02]}, "about": "This is the lowest form that was found from starts near the plain cut. One whose atoms have hopped to other sites could be lower.", "largest_move_as_the_opening_relaxed_A": 0.24}, "free_atom_moment_muB": {"r²SCAN+rVV10": 3.0, "HSE06+rVV10": 3.0, "rev-vdW-DF2": 3.0, "RPBE": 3.0}, "outcome": "In r²SCAN+rVV10 the opening holds the atom 9.6 eV more tightly than the perfect sheet does, so getting away costs more than passing.", "energies": {"barrier_from_above_eV": {"r²SCAN+rVV10": 0.92, "HSE06+rVV10": 0.98, "rev-vdW-DF2": 0.98, "RPBE": 1.02}, "binding_energy_eV": {"r²SCAN+rVV10": 10.37, "HSE06+rVV10": 10.51, "rev-vdW-DF2": 10.13, "RPBE": 9.3}, "top_over_the_free_atom_eV": {"r²SCAN+rVV10": -9.45, "HSE06+rVV10": -9.53, "rev-vdW-DF2": -9.16, "RPBE": -8.28}, "deepest_minimum_over_the_solid_metal_eV": {"r²SCAN+rVV10": -2.07}, "top_over_the_solid_metal_eV": {"r²SCAN+rVV10": -1.15}, "deepest_minimum_over_an_adatom_on_the_perfect_sheet_eV": {"r²SCAN+rVV10": -9.57, "HSE06+rVV10": -9.83, "rev-vdW-DF2": -9.47, "RPBE": -9.2}, "top_over_an_adatom_on_the_perfect_sheet_eV": {"r²SCAN+rVV10": -8.65, "HSE06+rVV10": -8.85, "rev-vdW-DF2": -8.49, "RPBE": -8.18}}, "agreement": {"barrier_from_above": "The 4 functionals span 0.10 eV (11% of r²SCAN+rVV10's value), and agree on the sign.", "binding_energy": "The 4 functionals span 1.21 eV (12% of r²SCAN+rVV10's value), and agree on the sign.", "top_over_the_free_atom": "The 4 functionals span 1.25 eV (13% of r²SCAN+rVV10's value), and agree on the sign."}, "rates": {"about": "log₁₀ of the passages a second of an atom at the upper landing, by Arrhenius's law with an assumed, and not calculated, attempt frequency of 10¹³ per second. It leaves out getting away on the far side, and the atom's leaving by easier ways.", "at_100_C": {"r²SCAN+rVV10": 0.6, "HSE06+rVV10": -0.2, "rev-vdW-DF2": -0.2, "RPBE": -0.8, "spread_in_decades": 1.4}, "at_400_C": {"r²SCAN+rVV10": 6.1, "HSE06+rVV10": 5.7, "rev-vdW-DF2": 5.7, "RPBE": 5.4, "spread_in_decades": 0.7}}, "landing_from_above": {"height_A": 1.05, "nearest_neighbours_A": {"N": [1.99, 1.99], "B": [2.3, 2.3]}, "guest_hirshfeld_moment_muB": 0.92, "guest_bader_charge_e": 1.59, "largest_move_of_a_sheet_atom_A": 0.53, "cell_moment_muB": {"r²SCAN+rVV10": 1.0, "HSE06+rVV10": 1.0, "rev-vdW-DF2": 1.0, "RPBE": 1.0}, "highest_filled_and_lowest_empty_level_from_the_upper_vacuum_eV": {"r²SCAN+rVV10": [-4.28, -2.87], "HSE06+rVV10": [-4.7, -2.69]}}, "top_of_the_path": {"height_A": 0.0, "nearest_neighbours_A": {"N": [1.94, 1.94], "B": [2.21, 2.21, 2.62, 2.62]}, "guest_hirshfeld_moment_muB": 0.82, "guest_bader_charge_e": 1.69, "largest_move_of_a_sheet_atom_A": 0.72, "cell_moment_muB": {"r²SCAN+rVV10": 1.0, "HSE06+rVV10": 1.0, "rev-vdW-DF2": 1.0, "RPBE": 1.0}, "highest_filled_and_lowest_empty_level_from_the_upper_vacuum_eV": {"r²SCAN+rVV10": [-4.27, -2.61], "HSE06+rVV10": [-4.73, -2.43]}, "energy_of_bending_the_sheet_alone_eV": 2.3}, "path": {"about": "From above to below, in r²SCAN+rVV10. Energies count from the landing from above, and the images' include the smearing's entropy.", "steps": [{"minimum_eV": 0.0, "height_A": 1.05, "nearest_neighbours_A": {"N": [1.99, 1.99], "B": [2.3, 2.3]}}, {"hop": "climbed", "top_eV": 0.92, "images_height_A": [1.05, 0.91, 0.0, -0.79, -0.98, -1.05], "images_eV": [0.0, 0.16, 0.92, 0.33, 0.08, 0.0], "images_cell_moment_muB": [1.0, 1.0, 1.0, 1.0, 1.0, 1.0]}, {"minimum_eV": 0.0, "height_A": -1.05, "nearest_neighbours_A": {"N": [1.99, 1.99], "B": [2.3, 2.3]}}], "crosses_this_far_from_the_axis_A": 0.3}, "structures": {"about": "Cartesian positions in Å, from r²SCAN+rVV10, of the guest and of 24 of the sheet's atoms about its way.", "cell": [[14.996, 0.0, 0.0], [-7.498, 12.987, 0.0], [0.0, 0.0, 14.0]], "empty": ["B -1.95 2.53 0.00", "N -0.71 1.88 0.00", "N -1.90 3.98 0.00", "B 1.90 -3.95 0.00", "B 0.79 -1.63 0.00", "N 1.93 -2.51 0.00", "B 1.81 0.13 0.00", "N 3.14 -0.41 0.00", "B 0.60 2.41 0.00", "N 1.81 1.63 0.00", "B -0.63 4.66 0.00", "N 0.61 3.90 0.00", "B 3.19 -1.84 0.00", "B 4.37 0.33 0.00", "B 3.07 2.43 0.00", "N -4.39 -0.34 0.00", "B -4.35 -1.78 0.00", "N -3.07 -2.48 0.00", "B -3.17 0.42 0.00", "N -1.98 -0.32 -0.01", "N -3.20 1.85 0.00", "B -0.57 -3.87 0.00", "B -1.79 -1.72 0.00", "N -0.51 -2.38 0.00"], "landing_from_above": ["Ta -0.22 0.12 1.31", "B -1.83 2.53 0.27", "N -0.55 1.88 0.44", "N -1.86 3.97 0.09", "B 1.85 -3.96 0.08", "B 0.54 -1.85 0.41", "N 1.83 -2.52 0.26", "B 1.87 0.46 0.41", "N 3.10 -0.32 0.27", "B 0.67 2.59 0.14", "N 1.92 1.87 0.10", "B -0.62 4.71 -0.04", "N 0.64 4.00 -0.09", "B 3.08 -1.78 0.25", "B 4.36 0.38 0.09", "B 3.16 2.56 -0.08", "N -4.37 -0.38 0.09", "B -4.39 -1.82 -0.04", "N -3.15 -2.56 -0.09", "B -3.11 0.32 0.27", "N -1.91 -0.47 0.44", "N -3.08 1.78 0.27", "B -0.64 -4.01 -0.09", "B -1.91 -1.87 0.13", "N -0.66 -2.60 0.09"], "top_of_the_path": ["Ta -0.30 0.17 0.00", "B -1.88 2.55 0.31", "N -0.61 1.95 0.70", "N -1.88 3.99 0.23", "B 1.88 -3.97 0.11", "B 0.65 -1.80 0.30", "N 1.89 -2.53 0.21", "B 1.88 0.34 -0.30", "N 3.13 -0.37 -0.21", "B 0.64 2.58 0.38", "N 1.86 1.78 0.16", "B -0.62 4.71 0.23", "N 0.64 4.01 0.26", "B 3.12 -1.80 0.00", "B 4.37 0.36 -0.11", "B 3.12 2.51 0.09", "N -4.39 -0.37 -0.23", "B -4.39 -1.82 -0.23", "N -3.15 -2.56 -0.26", "B -3.15 0.35 -0.31", "N -1.99 -0.44 -0.71", "N -3.09 1.78 0.00", "B -0.61 -3.96 -0.09", "B -1.92 -1.85 -0.38", "N -0.61 -2.50 -0.16"]}, "run_times": ["relaxation with r²SCAN+rVV10 in our DFT code (2 atoms): 4 s on 8 vCPUs (AMD EPYC).", "starting structures, relaxed by the learned potential PET-MAD-S 1.6 (70 atoms): 67 s on 4 vCPUs (AMD EPYC).", "r²SCAN+rVV10 relaxations in our DFT code, with searches for lower electronic states, 21 runs (70 to 71 atoms): 45 to 329 s each on 16 vCPUs (AMD EPYC).", "a search for resting places and paths, by the learned potential PET-MAD-S 1.6 (71 atoms): 529 s on 8 vCPUs (Intel Xeon).", "r²SCAN+rVV10 climbing elastic band in our DFT code, with a search for lower electronic states at its top, 2 runs (71 atoms): 818 to 843 s each on 16 vCPUs (Intel Xeon).", "single points in our DFT code, with searches for lower electronic states, by r²SCAN+rVV10, rev-vdW-DF2, RPBE, 4 runs (1 to 71 atoms): 75 to 182 s each on 16 vCPUs (AMD EPYC, Intel Xeon).", "HSE06+rVV10 single point in our DFT code, started from r²SCAN+rVV10's, with searches for lower electronic states, 4 runs (1 to 71 atoms): 21 to 27 s each on one H200.", "single points in our DFT code, with searches for lower electronic states, by r²SCAN+rVV10 (70 atoms): 107 s on 16 vCPUs (AMD EPYC).", "r²SCAN+rVV10 relaxation of the solid metal in our DFT code (1 atoms): 22 s on 8 vCPUs (AMD EPYC)."]}